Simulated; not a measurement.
{"formula": "HgInSBr", "space_group": "P3m1", "property": "Bader charges", "method": {"name": "r²SCAN+rVV10, with Bader's analysis of the density", "program": "our DFT code", "known_error": "In our tests on over 100 crystals, our DFT code's and VASP's mean charges of an element differed by 0.01 e in the median, and by about 0.3 e at most, in perchlorates, where our DFT code's match a calculation with all the electrons."}, "notes": ["A Bader charge is not an oxidation state: in a salt it's usually smaller, and in an alloy it also counts how the atoms share the space.", "Our own script averages the atoms' charges, and gives any maximum of the density on a bond between two like atoms of a non-metal or metalloid to those atoms.", "The values leave out spin–orbit coupling.", "The remaining notes are on the crystal's structure and ground state.", "The gap in r²SCAN+rVV10 is typically 20 to 30% too narrow, by our tests."], "values": {"mean_charges_e": {"Hg": 0.19, "In": 1.12, "S": -0.88, "Br": -0.43}, "mean_basin_volumes_Å3": {"Hg": 28.8, "In": 20.7, "S": 30.2, "Br": 32.8}}, "structure": {"cell": {"a": 3.901, "c": 8.527}, "sites": [["Hg", "1a", 0, 0, 0], ["In", "1a", 0, 0, 0.3107], ["S", "1b", "1/3", "2/3", 0.4432], ["Br", "1c", "2/3", "1/3", 0.7998]], "relaxed_in": "r²SCAN+rVV10", "starting_structure": "a calculated one from the Alexandria database"}, "ground_state": {"method": "r²SCAN+rVV10", "program": "our DFT code", "energy_above_hull_meV_per_atom": 68, "magnetic_order": "none"}, "run_times": {"this_property": ["Our DFT code, r²SCAN+rVV10 single point with Bader charges (4 atoms, 450 k-points): 20 s on 4 vCPUs (Intel Xeon)."]}}